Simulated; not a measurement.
{"formula": "Sm5Ir2", "space_group": "C2/c", "property": "Mössbauer parameters", "of": {"nucleus": "193Ir"}, "method": {"name": "r²SCAN", "program": "our DFT code", "known_error": "These runs use's own PAW data, which differ from the ground state's."}, "notes": ["Spin–orbit coupling is left out, which can move the gradients at and beside Ir. In our tests it moved some heavy elements' by next to nothing, and Bi's in Bi₂Se₃ by over half.", "The remaining notes are on the crystal's structure and ground state.", "Sm is calculated as trivalent, with its 4f electrons held in the core, so their moment and levels are left out. Its PAW file is pslibrary's, regenerated with an added f projector that was set by agreement with VASP.", "The ground state's values with spin–orbit coupling are our DFT code's without it, plus the changes that VASP finds in r²SCAN, since our DFT code can't add it with our PAW files that hold 4f electrons in the core."], "structure": {"cell": {"a": 16.268, "b": 6.631, "c": 7.231, "beta": 96.54}, "sites": [["Sm", "4e", 0, 0.0678, 0.25], ["Sm", "8f", 0.0923, 0.3862, 0.9168], ["Sm", "8f", 0.2183, 0.0659, 0.3185], ["Ir", "8f", 0.111, 0.2138, 0.5733]], "relaxed_in": "r²SCAN", "starting_structure": "a calculated one from the Materials Project"}, "values": {"sites": {"Ir": {"isomer_shift_mm_per_s": 2.65, "quadrupole_splitting_mm_per_s": 3.6, "Vzz_1e21_V_per_m2": 22.0, "asymmetry": 0.61, "Vzz_axis": "towards a neighbouring Sm"}}}, "ground_state": {"method": "r²SCAN", "program": "our DFT code", "energy_above_hull_meV_per_atom": 0, "magnetic_order_without_4f_moments": "none"}, "notes_on_the_results": {"notes": ["The parameters are for atoms at rest. Velocities are for the γ ray of 73 keV. The splitting has the sign of eQVzz, for the ground level's tabulated quadrupole moment Q of +751 mb (Stone, IAEA, INDC(NDS)-0833, 2021).", "By Löwdin's projections in our DFT code, Ir's d orbitals hold 8.12 electrons, and dxy + dx²−y² − (dxz + dyz)/2 − dz² is +0.02, with z along the axis of Vzz. These counts move charge from anions to cations, so they compare only between sites with like neighbours, and to about 0.03 electron. A positive imbalance makes Vzz more positive, but uneven p orbitals, which aren't counted, often outweigh it.", "The isomer shift is against Ir metal, from the density at the nucleus by a straight line that is fitted to the measured shifts of 7 sites. So few sites make the known error itself unsure, and five of them are complex ions, which we calculated in salts of our own choice. Any hyperfine field from the 4f moments of Sm is left out."]}, "run_times": {"this_property": ["Our DFT code, r²SCAN single point with electric field gradients (14 atoms, 540 k-points): 5.2 min on 16 vCPUs (Intel Xeon).", "Our DFT code, r²SCAN single point with electric field gradients on a coarser k-mesh as a check (14 atoms, 240 k-points): 2.3 min on 4 vCPUs (Intel Xeon).", "Our DFT code, r²SCAN single point (14 atoms, 240 k-points): 33 s on 16 vCPUs (AMD EPYC).", "Together these used 1.7 vCPU-hours."]}}